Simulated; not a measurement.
{"formula": "MgCN2", "space_group": "R-3m", "property": "point defect", "of": {"defect": "Li on Mg's site"}, "method": {"name": "r²SCAN supercell at one k-point, searched from several starting structures in PBEsol, corrected for its size, and set against HSE06's band edges", "program": "VASP 6.6.1, with our DFT code for the band edges and the permittivity, and pydefect 0.10.1 for the correction", "known_error": "Twenty-four acceptors' levels were 0.26 eV from measured ones on average, and mostly too deep, and localised holes were up to 0.8 eV too deep; formation energies were 0.5 eV off for Schottky and Frenkel pairs, nearly all in halides, and a like calculation of neutral oxygen vacancies was 0.8 eV off."}, "notes": ["Charges from +1 to −1 were calculated, in a supercell of 60 atoms whose images lie 9.5 Å apart. There, at one mean-value k-point, away from Γ, VASP relaxed five defect structures with PBEsol, and then, with r²SCAN, the best at each charge that the defect held. A relaxation stops, often at its first step in the second functional, once it is predicted to gain under 4 meV more in the first or 8 meV in the second, and that gain is counted. One that runs out of steps may have up to 50 meV left. The size correction (after Kumagai and Oba) uses a static permittivity of 6.1 to 12.1 by axis.", "The remaining notes are on the crystal's structure and ground state.", "The gap in r²SCAN is typically 20 to 30% too narrow, by our tests."], "caution": "Some of these results are doubtful; see the notes after them.", "structure": {"cell": {"a": 3.264, "c": 14.125}, "sites": [["Mg", "3a", 0, 0, 0], ["C", "3b", 0, 0, 0.5], ["N", "6c", 0, 0, 0.4134]], "relaxed_in": "r²SCAN", "starting_structure": "a calculated one from the Materials Project"}, "values": {"host_band_gap_eV": 5.08, "stable_charges": [0, -1], "further_charges_may_be_stable": true, "transition_levels": [{"charges": "0/-1", "above_valence_band_eV": 0.94, "below_conduction_band_eV": 4.14}], "formation_energy_with_fermi_level_at_valence_band_top_eV": {"0": 2.48, "-1": 3.43}, "formation_energy_with_fermi_level_in_mid_gap_eV": 0.89, "growth_for_these_energies": {"favours_the_defect": "most", "chemical_potentials_from_elements_at_0_K_eV": {"Li": -0.88, "Mg": -0.95}, "in_equilibrium_with": ["elemental C", "N₂ gas at 1000 K and 1 bar", "solid Li₂CN₂ from the Materials Project"]}, "unpaired_electrons": {"0": 1, "-1": 0}, "capture_of_a_carrier": {"charge_before": 0, "captures": "electron", "zero_phonon_line_eV": 4.14, "relaxation_energy_eV": 0.75, "mean_phonon_energy_meV": 57, "huang_rhys_factor": 13.3, "classical_barrier_to_nonradiative_capture_eV": 3.8, "emission_peak_if_radiative_eV": 3.39, "emission_width_at_300_K_eV": 0.54}}, "ground_state": {"method": "r²SCAN", "program": "our DFT code", "energy_above_hull_meV_per_atom": 0, "magnetic_order": "none"}, "notes_on_the_results": {"notes": ["Aligned by the mean electrostatic potential, HSE06's valence-band top lies 0.53 eV below r²SCAN's, and its conduction-band bottom 0.26 eV above r²SCAN's, whose gap is 4.29 eV with the supercell's settings. Unless it is said below, a deep level stays put while those edges move, so its depth changes by that edge's shift.", "At the level (0/−1) the hole is localised on and around one N (one with 1 C, 1 Li and 2 Mg neighbours), though it is at the point of spreading. Its energy is taken from the orbital that it empties, in the distorted cell with that orbital filled, since r²SCAN would spread it out, and moves with the valence-band top from r²SCAN to HSE06. It isn't known whether the defect can turn positive, since no starting structure put a second hole into the first one's distortion.", "At a charge of −1, it has 6 N at 2.24 to 2.29 Å, where Mg had 6 N at 2.20 Å. At a charge of 0 the defect has the localised hole. 35% of its orbital is on one N, with 33% on another N nearby. The first N's bond to C, of 1.22 Å, hardly changes, its 2 bonds to Mg, of 2.15 Å, lengthen by 0.04 Å, and its bond to Li, of 2.24 Å, lengthens by 0.30 Å.", "At a charge of 0 the defect can capture an electron from the conduction-band bottom, which frees 4.14 eV. The atoms then move, by 1.5 amu^½ Å in mass-weighted distance, and give 0.75 eV to phonons, so the emission peaks at 3.39 eV. Of that relaxation, 0.37 eV is the correction for the cell's size, mostly for the ions' polarisation beyond it. The motion and its forces are only those within the cell. By the forces that set off that motion, the phonons' mean energy is 57 meV, and so the Huang–Rhys factor is 13. That makes the band 0.49 eV wide at half its height in the cold, and 0.54 eV at 300 K. The two states' parabolas cross 3.8 eV up, which is the classical barrier to capture without light. Any error in HSE06's gap passes into these energies. Stiff modes rule the phonons' mean energy, so the Huang–Rhys factor is a lower bound. The electron is taken from its band's edge, though by this method it first traps itself in this crystal, by 0.82 eV, which would lower the zero-phonon line by as much. In our tests in GaN, this method's emission peaks were 0.15 to 0.9 eV too low.", "By this method a hole also traps itself in the perfect crystal, by 0.18 eV, so no more than the rest of its depth binds it to the defect.", "N₂ is taken as no richer than at 1000 K and 1 bar, and all else is at 0 K. With the Fermi level less than 1.65 eV below the conduction-band bottom its energy is below zero, so it would form until it had pushed the Fermi level back.", "Only the nearest neighbours are listed, so longer bonds may be left out. HSE06 often makes so wide a gap too narrow, by a few tenths of an eV or, in the widest, by over 2 eV, so levels may lie further from one edge or both than is given, and one just inside the true gap may be missed. The edges' error also passes into the formation energies of charged states, and of those with a shallow or localised carrier.", "The remaining notes are on the crystal's structure and ground state.", "Learned potentials relaxed some other structures of this formula and put them higher, and DFT didn't calculate them, so one may still be lower."]}, "run_times": {"this_property": ["Our DFT code, r²SCAN single point (4 atoms, 196 k-points): 2 s on 4 vCPUs (AMD EPYC).", "Our DFT code, HSE06 single point with band energies (4 atoms, 108 k-points, bands at 3 k-points): 5 s on 16 vCPUs (AMD EPYC).", "Our DFT code, r²SCAN single point with band energies (4 atoms, 392 k-points, bands at 4 k-points): 2 s on 4 vCPUs (AMD EPYC).", "Our DFT code, r²SCAN DFPT Γ-point phonons, permittivity and Born charges with their ground state (4 atoms, 196 k-points, 196-point k-mesh for the density and further k-points of its own for the field's response): 5 s on 4 vCPUs (AMD EPYC).", "pydefect, finite-size charge corrections, 8 runs: 2 to 3 s each on 4 vCPUs (AMD EPYC), summing to 19 s.", "Its runs, timed or not, include those on the perfect crystal, and any on an element, but not those behind its hull of competing phases."]}}